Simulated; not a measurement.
{"formula": "Li5CuS3", "space_group": "C2/c", "property": "relaxed structure and formation energy", "method": {"name": "r²SCAN", "program": "dft", "known_error": "On compounds other than oxides and halides in our tests, it missed measured formation enthalpies by 0.06 eV per atom and volumes by 1.6% on average. Its competing phases and elements may have used any of our builds. Put on one zero, their energies agreed within 0.13 meV per atom in nine of ten, but about one magnetic run in fifty ended in another state."}, "notes": ["A learned potential took the relaxation's first steps, and DFT finished it. No distortion of lower symmetry was looked for, except any that an order of spins or orbitals brings, so the crystal may be unstable against one.", "The hull is built from a list of measured and predicted phases of these elements, in the same method. Most of those were relaxed by a learned potential and then loosely by DFT, which in a few left the potential's cell as it was.", "In our tests the cohesive energies of 22 transition metals missed by 0.4 eV per atom on average, and a compound carries its elements' errors in proportion.", "A label such as Li1 counts that element's sites, in the structure's order.", "The formation energy is relative to bcc Li, fcc Cu and orthorhombic S₈.", "Our list of phases has no other structure of this formula, so none was compared.", "r²SCAN puts Cu's and Ag's filled d levels too high, so such a compound's gap is typically 0.6 to 1.1 eV too narrow, and can close."], "structure": {"cell": {"a": 12.591, "b": 5.635, "c": 7.971, "beta": 108.45}, "sites": [["Li", "4e", 0, 0.2476, 0.25], ["Li", "8f", 0.1647, 0.2503, 0.0801], ["Li", "8f", 0.1646, 0.25, 0.5846], ["Cu", "4e", 0, 0.7409, 0.25], ["S", "4a", 0, 0, 0], ["S", "8f", 0.1648, 0.497, 0.8324]], "relaxed_in": "r²SCAN", "before_relaxation": {"source": "a calculated one from the Alexandria database", "space_group": "C2/c", "cell": {"a": 12.655, "b": 5.67, "c": 8.01, "beta": 108.44}, "sites": [["Li", "4e", 0, 0.2481, 0.25], ["Li", "8f", 0.1646, 0.2502, 0.0798], ["Li", "8f", 0.1646, 0.2501, 0.5849], ["Cu", "4e", 0, 0.741, 0.25], ["S", "4a", 0, 0, 0], ["S", "8f", 0.1651, 0.4978, 0.8326]]}}, "values": {"formation_energy_eV_per_atom": -1.281, "energy_above_hull_meV_per_atom": 15, "cohesive_energy_eV_per_atom": 3.57, "band_gap_eV": 2.57, "gap_is_direct": true, "least_direct_gap_eV": 2.57, "density_g_per_cm3": 2.41, "volume_Å3_per_atom": 14.9, "magnetic_order": "none", "dimensions_of_bonding": 3, "is_polar": false, "nearest_neighbours_Å": {"Cu–S": 2.38, "Li–S": 2.41}, "neighbours": {"Li1": "4 S (2 at 2.43 and 2 at 2.44 Å), 2 Cu at 2.78 and 2.86 Å and 4 Li at 2.81 Å [LiS₄ tetrahedron]", "Li2": "4 S at 2.41 to 2.47 Å and 1 Cu at 2.79 Å [LiS₄ tetrahedron]", "Li3": "4 S (2 at 2.42, 1 at 2.47 and 1 at 2.49 Å) and 1 Cu at 2.79 Å [LiS₄ tetrahedron]", "Cu": "4 S (2 at 2.38 and 2 at 2.47 Å) and 6 Li (1 at 2.78, 4 at 2.79 and 1 at 2.86 Å) [CuS₄ tetrahedron]", "S1": "6 Li (4 at 2.42 and 2 at 2.43 Å) and 2 Cu at 2.47 Å [SLi₆Cu₂ cube]", "S2": "1 Cu at 2.38 Å and 7 Li at 2.41 to 2.49 Å [SCuLi₇ cube]"}, "lowest_mixture_of_other_formulas": [{"formula": "Li2S", "space_group": "Fm-3m", "share_of_atoms": 0.833, "formation_energy_eV_per_atom": -1.511, "structure_is_from": "the Materials Project"}, {"formula": "Cu3S2", "space_group": "P-42_1m", "share_of_atoms": 0.139, "formation_energy_eV_per_atom": -0.267, "structure_is_by_analogy": true}, {"formula": "Cu", "share_of_atoms": 0.028}], "energy_above_that_mixture_meV_per_atom": 15}, "notes_on_the_results": {"notes": ["Through its 4 S, Li1 shares edges with 4 Li and 2 Cu, and corners with 14 Li (Li–S–Li 109 to 180°) and 2 Cu. Through their 4 S, Li2 and Li3 each share edges with 5 Li and 1 Cu, and corners with 13 Li (Li–S–Li 109 to 180°) and 3 Cu. Through its 4 S, Cu shares edges with 6 Li, and corners with 14 Li and 2 Cu (Cu–S–Cu 180°).", "The relaxed crystal is itself among the listed phases, one from Alexandria.", "No moments survive from a start with parallel spins.", "The band gap is direct, at Γ."]}, "run_times": {"relaxation_and_ground_state": ["The learned potential PET-MAD, first guess at the structure, which DFT may not use (18 atoms): 14 s on 4 vCPUs (AMD EPYC).", "r²SCAN single point (18 atoms, 36 k-points, spin-polarised): 17 s on 4 vCPUs (Intel Xeon).", "r²SCAN single point (18 atoms, 180 k-points): 7 s on 16 vCPUs (Intel Xeon).", "r²SCAN relaxation (18 atoms, 36 k-points, 5 steps): 6 s on 16 vCPUs (Intel Xeon).", "r²SCAN single point with band energies (18 atoms, 36 k-points, bands at 92 k-points): 10 s on 16 vCPUs (Intel Xeon).", "r²SCAN single point with band energies (18 atoms, 36 k-points, bands at 10 k-points): 10 s on 4 vCPUs (Intel Xeon).", "Together these used 8.9 vCPU-minutes."]}}